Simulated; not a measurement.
{"formula": "Rb2NaAl3F12", "space_group": "P2_1/m", "property": "phonon spectrum", "method": {"name": "harmonic phonons by finite displacements in r²SCAN", "program": "The DFT code for the forces and phonopy 4.13 for the interpolation, with our own scripts for the force constants and sums", "known_error": "In our tests of r²SCAN on insulators without moments, the highest optical frequency at Γ, without any longitudinal shift, was typically 1.3% from the measured one (91 crystals) and the entropy at 298 K 1.2% (62), with nine in ten within about 6 and 4%, but one soft polar mode was 30% too low."}, "notes": ["The force constants are from frozen waves at 8 distinct wavevectors, on a superlattice that is at least 13 Å across.", "The LO–TO splitting is from Born charges and ε∞ found by perturbation theory with r²SCAN.", "The optical frequencies at Γ are without the shift of the longitudinal modes.", "The sums over the modes are given whether or not the crystal survives to each temperature, and leave out anharmonicity and thermal expansion.", "An instability between the calculated wavevectors could be missed, as could a weak one to a uniform strain.", "The Debye temperature is that of a Debye spectrum with the same mean frequency, and can lie far from the usual one, which rests on the sound waves.", "The dispersion's lines are in the reciprocal axes of the conventional cell, and run from Γ up to the wave that doubles the primitive cell. A point with * is interpolated, which is least sure for the lowest branches, and can make a real mode imaginary. At ζ = 0 the longitudinal modes have their shift for that direction. Only the lowest and the highest modes are listed, and … stands for the rest.", "Wavevectors q are in the reciprocal axes of the conventional cell.", "The remaining notes are on the crystal's structure and ground state.", "The gap of a halide in r²SCAN is typically 25 to 35% too narrow, by our tests."], "values": {"has_imaginary_modes": false, "highest_frequency_cm-1": 791, "optical_frequencies_at_gamma_cm-1": [46, 53, 53, 56, 60, 63, 70, 70, 73, 82, 82, 83, 86, 88, 91, 100, 103, 112, 121, 131, 135, 138, 141, 158, 158, 160, 162, 166, 176, 181, 185, 193, 196, 206, 206, 215, 219, 220, 227, 232, 234, 234, 235, 242, 246, 249, 252, 257, 259, 263, 267, 273, 288, 301, 313, 316, 323, 323, 328, 328, 336, 342, 354, 354, 356, 358, 366, 370, 371, 376, 397, 398, 413, 414, 428, 435, 442, 448, 451, 456, 467, 480, 487, 507, 520, 535, 549, 550, 565, 580, 580, 583, 589, 599, 614, 618, 628, 646, 665, 680, 695, 695, 707, 717, 731], "highest_longitudinal_frequency_at_gamma_cm-1": 791, "frequencies_at_zone_boundary_cm-1": {"q = (1/2, 0, 1/2)": [26, 49, 50, 53, 53, 54, 58, 60, 67, 69, 70, 77, 79, 82, 85, 87, 92, 96, 102, 106, 108, 126, 130, 133, 134, 135, 140, 154, 166, 177, 179, 179, 182, 190, 192, 194, 208, 210, 215, 219, 225, 232, 234, 234, 235, 238, 242, 243, 247, 256, 257, 258, 259, 265, 276, 286, 306, 313, 315, 319, 322, 327, 329, 332, 339, 354, 355, 359, 361, 364, 369, 370, 377, 394, 397, 414, 415, 425, 437, 440, 454, 457, 459, 460, 497, 498, 505, 520, 538, 550, 550, 566, 578, 581, 583, 589, 599, 614, 618, 631, 645, 675, 681, 695, 696, 707, 716, 789], "q = (1/2, 0, 0)": [34, 36, 50, 54, 55, 60, 61, 61, 66, 66, 78, 80, 83, 84, 89, 91, 93, 93, 98, 105, 115, 120, 121, 123, 132, 144, 145, 157, 161, 173, 175, 178, 184, 189, 193, 196, 200, 208, 216, 227, 228, 228, 229, 232, 236, 237, 239, 248, 248, 249, 252, 257, 261, 269, 276, 284, 312, 316, 319, 320, 332, 335, 343, 349, 353, 353, 355, 359, 359, 362, 369, 371, 377, 379, 383, 384, 405, 414, 447, 447, 450, 458, 458, 459, 503, 503, 522, 524, 529, 531, 549, 570, 573, 578, 589, 592, 606, 608, 632, 638, 647, 652, 686, 691, 695, 696, 755, 767], "q = (0, 0, 1/2)": [37, 41, 42, 43, 54, 58, 64, 66, 68, 71, 72, 78, 78, 80, 84, 86, 87, 93, 97, 98, 121, 122, 123, 127, 132, 135, 151, 160, 166, 168, 168, 170, 185, 192, 193, 195, 198, 204, 214, 218, 224, 230, 230, 235, 235, 236, 241, 247, 249, 253, 259, 263, 263, 266, 275, 281, 310, 315, 317, 319, 331, 334, 342, 346, 354, 354, 355, 359, 359, 364, 370, 371, 381, 386, 389, 402, 414, 418, 445, 448, 450, 454, 455, 458, 507, 510, 520, 521, 525, 525, 549, 570, 578, 580, 589, 593, 611, 615, 633, 638, 642, 657, 684, 691, 707, 707, 729, 758], "q = (1/2, 1/2, 0)": [37, 37, 46, 46, 57, 57, 63, 63, 69, 69, 70, 70, 77, 77, 84, 84, 104, 104, 110, 110, 117, 117, 144, 144, 149, 149, 155, 155, 163, 163, 173, 173, 177, 177, 188, 188, 204, 204, 216, 216, 220, 220, 230, 230, 243, 243, 246, 246, 255, 255, 262, 262, 265, 265, 286, 286, 311, 311, 317, 317, 331, 331, 333, 333, 346, 346, 364, 364, 368, 368, 385, 385, 396, 396, 422, 422, 423, 423, 446, 446, 457, 457, 470, 470, 484, 484, 488, 488, 508, 508, 528, 528, 575, 575, 577, 577, 633, 633, 648, 648, 669, 669, 689, 689, 707, 707, 735, 735], "q = (1/2, 1/2, 1/2)": [45, 45, 53, 53, 57, 57, 65, 65, 72, 72, 75, 75, 80, 80, 94, 94, 98, 98, 106, 106, 118, 118, 122, 122, 147, 147, 151, 151, 168, 168, 173, 173, 181, 181, 197, 197, 204, 204, 207, 207, 227, 227, 235, 235, 241, 241, 246, 246, 254, 254, 259, 259, 266, 266, 283, 283, 311, 311, 328, 328, 328, 328, 342, 342, 345, 345, 362, 362, 373, 373, 380, 380, 386, 386, 399, 399, 439, 439, 443, 443, 458, 458, 465, 465, 482, 482, 501, 501, 530, 530, 542, 542, 549, 549, 560, 560, 640, 640, 658, 658, 664, 664, 691, 691, 697, 697, 741, 741], "q = (0, 1/2, 0)": [50, 50, 56, 56, 60, 60, 66, 66, 71, 71, 76, 76, 81, 81, 88, 88, 94, 94, 97, 97, 120, 120, 125, 125, 147, 147, 152, 152, 165, 165, 168, 168, 181, 181, 185, 185, 206, 206, 217, 217, 228, 228, 234, 234, 236, 236, 247, 247, 253, 253, 261, 261, 268, 268, 282, 282, 308, 308, 326, 326, 330, 330, 342, 342, 345, 345, 364, 364, 375, 375, 387, 387, 390, 390, 400, 400, 439, 439, 441, 441, 454, 454, 462, 462, 493, 493, 508, 508, 528, 528, 542, 542, 550, 550, 558, 558, 642, 642, 658, 658, 673, 673, 691, 691, 708, 708, 713, 713], "q = (0, 1/2, 1/2)": [50, 50, 57, 57, 60, 60, 68, 68, 69, 69, 73, 73, 82, 82, 83, 83, 89, 89, 105, 105, 118, 118, 139, 139, 146, 146, 154, 154, 157, 157, 164, 164, 178, 178, 188, 188, 206, 206, 219, 219, 225, 225, 238, 238, 242, 242, 244, 244, 252, 252, 260, 260, 268, 268, 281, 281, 309, 309, 318, 318, 331, 331, 335, 335, 346, 346, 367, 367, 370, 370, 383, 383, 399, 399, 420, 420, 426, 426, 444, 444, 458, 458, 464, 464, 495, 495, 500, 500, 506, 506, 529, 529, 571, 571, 576, 576, 634, 634, 647, 647, 676, 676, 696, 696, 703, 703, 722, 722]}, "dispersion_cm-1": {"(ζ, 0, 0)": {"ζ = 0": [0, 0, 0, 46, 53, 53, 56, 60, 63, 70, 73, 73, 81, 82, 86, 88, 89, "…", 695, 702, 717, 731, 771], "ζ = 1/4*": [30, 33, 43, 47, 49, 58, 59, 60, 65, 68, 68, 75, 82, 85, 85, "…", 694, 699, 703, 745, 770], "ζ = 1/2": [34, 36, 50, 54, 55, 60, 61, 61, 66, 66, 78, 80, 83, 83, 89, 91, "…", 691, 695, 696, 755, 767]}, "(0, ζ, 0)": {"ζ = 0": [0, 0, 0, 46, 53, 53, 56, 63, 70, 70, 73, 76, 81, 83, 86, 86, 88, "…", 695, 696, 707, 717, 731], "ζ = 1/4*": [28, 41, 47, 54, 56, 57, 62, 64, 70, 71, 72, 79, 82, 84, 86, "…", 694, 700, 708, 715, 724], "ζ = 1/2": [50, 50, 57, 57, 60, 60, 66, 66, 71, 71, 76, 76, 81, 81, 88, 88, 94, 94, 97, 97, 120, 120, 125, 125, 147, 147, 152, 152, 165, 165, "…", 658, 658, 673, 673, 691, 691, 708, 708, 713, 713]}, "(0, 0, ζ)": {"ζ = 0": [0, 0, 0, 46, 53, 53, 56, 60, 66, 70, 70, 73, 81, 82, 84, 86, 88, "…", 695, 702, 717, 721, 760], "ζ = 1/4*": [25, 26, 41, 44, 53, 55, 56, 63, 66, 68, 69, 76, 81, 82, 84, "…", 693, 703, 712, 726, 759], "ζ = 1/2": [37, 41, 42, 43, 54, 58, 64, 66, 68, 71, 72, 78, 78, 81, 84, "…", 691, 707, 707, 729, 758]}}, "density_of_states": {"bin_width_cm-1": 40, "percent_of_modes": [1, 11, 9, 6, 8, 8, 9, 4, 8, 7, 3, 5, 4, 4, 4, 2, 3, 4, 1, 0]}, "mean_frequency_cm-1": 315, "mean_frequency_by_element_cm-1": {"Rb": 72, "Na": 205, "Al": 464, "F": 327}, "debye_temperature_of_the_mean_frequency_K": 604, "widest_gap_cm-1": 13, "branch_groups": [{"branches": 56, "range_cm-1": [0, 288], "kinetic_energy_percent": {"F": 62, "Rb": 21, "Na": 10}}, {"branches": 52, "range_cm-1": [301, 791], "kinetic_energy_percent": {"F": 72, "Al": 27}}], "zero_point_energy_meV_per_atom": 58.6, "vibrational_free_energy_meV_per_atom": {"50 K": 58, "100 K": 56, "200 K": 43, "298 K": 23, "600 K": -76, "1000 K": -265}, "vibrational_entropy_J_per_K_mol_atoms": {"50 K": 2.5, "100 K": 7.2, "200 K": 16.1, "298 K": 23.5, "600 K": 38.8, "1000 K": 51.1}, "isochoric_heat_capacity_J_per_K_mol_atoms": {"50 K": 4.4, "100 K": 9.5, "200 K": 16.5, "298 K": 20.0, "600 K": 23.4, "1000 K": 24.4}, "isochoric_specific_heat_at_298_K_J_per_g_K": 0.715, "mean_on_site_force_constant_N_per_m": {"Rb": 31, "Na": 63, "Al": 404, "F": 154}, "rms_displacement_along_one_axis_at_298_K_Å": {"Rb": 0.149, "Na": 0.112, "Al": 0.082, "F": 0.119}, "rms_displacement_along_one_axis_at_0_K_Å": {"Rb": 0.055, "Na": 0.064, "Al": 0.045, "F": 0.064}, "rms_displacement_by_axis_at_298_K_Å": {"Rb": {"a": 0.144, "b": 0.168, "c": 0.132}, "Na": {"a": 0.106, "b": 0.114, "c": 0.116}, "Al": {"a": 0.089, "b": 0.075, "c": 0.08}, "F": {"a": 0.123, "b": 0.117, "c": 0.117}}}, "structure": {"cell": {"a": 7.081, "b": 6.982, "c": 9.822, "beta": 90.88}, "sites": [["Rb", "2e", 0.0041, 0.25, 0.3858], ["Rb", "2e", 0.5254, 0.25, 0.1399], ["Na", "2e", 0.2143, 0.25, 0.7446], ["Al", "2a", 0, 0, 0], ["Al", "2d", 0.5, 0, 0.5], ["Al", "2e", 0.7054, 0.25, 0.7741], ["F", "2e", 0.0787, 0.25, 0.0054], ["F", "2e", 0.4906, 0.25, 0.8622], ["F", "2e", 0.5139, 0.25, 0.4438], ["F", "2e", 0.9117, 0.25, 0.6797], ["F", "4f", 0.1368, 0.5343, 0.8546], ["F", "4f", 0.2052, 0.564, 0.109], ["F", "4f", 0.2751, 0.0407, 0.5674], ["F", "4f", 0.3918, 0.5583, 0.3345]], "relaxed_in": "r²SCAN", "starting_structure": "a measured one from the Crystallography Open Database"}, "ground_state": {"method": "r²SCAN", "program": "dft", "energy_above_hull_meV_per_atom": 0, "magnetic_order": "none"}, "notes_on_the_results": {"notes": ["The zone's boundary is listed only where a wave doubles the cell. The softest mode there has 66% of its kinetic energy on Rb and 34% on F. Rb moves furthest."]}, "run_times": {"this_property": ["r²SCAN single point, 277 runs: from 7 s (36 atoms, 32 k-points) to 1.7 min (72 atoms, 16 k-points) on 16 vCPUs, summing to 2.8 h.", "r²SCAN DFPT permittivity and Born charges with their ground state (36 atoms, 24 k-points, further k-points of its own for the field's response): 47 s on 16 vCPUs (Intel Xeon).", "phonopy, phonon spectrum and thermal properties from given force constants (36 atoms): 26 s on 4 vCPUs (Intel Xeon).", "phonopy, phonon density of states from given force constants (36 atoms): 5 s on 4 vCPUs (Intel Xeon).", "phonopy, phonon dispersion from given force constants (36 atoms): 2 s on 4 vCPUs (Intel Xeon).", "Together these used 45 vCPU-hours."]}}